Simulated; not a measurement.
{"step": "Ta(N(CH3)2)5* + H* → Ta(N(CH3)2)4* + HN(CH3)2*", "face": "TaSi₂(10-12)", "about": "Part of a network of reactions for the thermal atomic layer deposition of TaSi2 on itself. The slab was cut from the crystal at rev-vdW-DF2's lattice (a = 4.800, c = 6.586 Å), and is 7.6 Å thick, with its lowest 52% of atoms held and Si outermost. In rev-vdW-DF2 it had the lowest surface energy of 24 endings of 6 low-index faces that aren't polar, each in its smallest cell, at chemical potentials midway between those of the film's equilibria with its two neighbouring solids. In rev-vdW-DF2's tests of this slab with Cl, CO and an adatom, a finer k-mesh than the energies' moved an energy of adsorption by up to 0.009 eV (0.6%), a wider cell (where the site was the same) by 0.01 eV (0.7%), and more held layers by 0.06 eV (3.8%), where the percentages are of those energies' mean size.", "method": "Plane-wave PAW DFT in our DFT code. rev-vdW-DF2 made the structures and vibrations, from starts that learned potentials proposed, and r²SCAN+rVV10, optB88-vdW and RPBE are single points on those structures. optB88-vdW is close kin to rev-vdW-DF2, so their agreement shows little, and RPBE has no dispersion, so it binds large fragments too weakly. A star marks what is adsorbed. Each fragment is alone in its cell on a clean face, where a film that grows is crowded and rough. Energies are electronic, with no zero-point energy unless they say so. The slab is Ta36Si80, with its lowest 60 atoms held, in a cell of 2.04 nm² by 27.5 Å, with a dipole correction. Its k-mesh is 2×2 shifted for structures and 2×2 shifted for energies, which are extrapolated from a Gaussian smearing of 0.2 eV. Each energy had a search for lower electronic states. rev-vdW-DF2's also tested for a magnet, and the other methods have spin only where it found one. Wavenumbers are with the slab held still, so by the reduced mass the stretch of a bond to one of its atoms is too low, by up to about half where that atom is much the lighter. Reactants and products are each at their lowest found, and apart, from runs that aren't among those timed here. For a metal complex that any cycle doses, a whole silane, H2, O2, O3 and N2O, that is only among the forms in which it lands from the gas. Atoms count as bonded within 1.22 times the sum of their covalent radii plus 0.1 Å, and hollows of different stacking aren't told apart.", "search": "The learned potential PET-MAD began 18 scans and 40 guesses with the bonds half made, and refined the lowest. Another learned potential climbed from 32 copies of the lowest tops. DFT tried 2 of the lowest paths, and a lower one may exist. Moves between sites and conformers are taken to be faster than the step. One calculator jumped between all these structures, which is the likely cause of any warning on its trajectory's energy.", "known_errors": ["Against 15 barriers of small molecules on Ru, Rh, Ir and NiAl, derived from measurements (three are those of functionals that match molecular beams, one of them RPBE), the mean absolute error was 0.41 eV (46% of the mean size) in rev-vdW-DF2, 0.50 (55%) in r²SCAN+rVV10, 0.35 (39%) in optB88-vdW and 0.16 (18%) in RPBE. On average rev-vdW-DF2 put the 7 from the gas 0.56 eV (77%) too low, the 5 splittings on the surface 0.29 eV (31%) too low and the 3 recombinations 0.28 eV (22%) too high. In rev-vdW-DF2, 29 differences between them of over 0.2 eV (0.87 on average) were 58% off, and 86% had the right sign. So rev-vdW-DF2 missed our pass mark (0.2 eV and 25%, with differences under 50% off and 85% right in sign). RPBE met it. Trends between faces are barely tested. No measured case had a halogen, a precursor or a large ligand, or was on Mo or a silicide.", "In all 26 whole reactions that were checked against tabulated enthalpies (of metal halides, carbonyls and RuO₄), all four methods put the way from the gaseous precursor to the film too far uphill, by a mean 1.6 to 1.9 eV a molecule (47% to 57% of the mean size). Their spread doesn't show this error, and how it's shared among the steps is unknown.", "A random 162 steps were searched again on PET-MAD alone, about three times as hard and from another seed. In rev-vdW-DF2 its top was over 0.1 eV lower (about 14% of a typical barrier) in 24, and that much higher in 11. Only 10 of the lower ones were converged saddles that lead to the products, and those were at most 0.5 eV lower.", "As a test of the program alone, VASP made r²SCAN+rVV10 single points on the same structures for 1099 steps of smaller fragments without spin. Its barriers differed from our DFT code's by a mean 0.004 eV (0.6% of their mean size), and by at most 0.03."], "outcome": "The top is a saddle that was converged on DFT's forces, with a negative curvature along its mode. DFT relaxations from its two sides gave the structures before and after it. Those could stop at 0.05 eV/Å, so either may be a shelf and no true minimum. It's the highest point of a path of several stages, not all of which DFT followed.", "top_above_the_reactants_eV": {"rev-vdW-DF2": 0.53, "r²SCAN+rVV10": 0.5, "optB88-vdW": 0.56, "RPBE": 0.54, "range": "0.06 eV, 11% of their mean size (0.06 eV without RPBE)"}, "reaction_energy_eV": {"rev-vdW-DF2": -1.6, "r²SCAN+rVV10": -1.84, "optB88-vdW": -1.39, "RPBE": -0.94, "range": "0.90 eV, 62% of their mean size (0.45 eV without RPBE)", "signs": "agree"}, "rates": {"about": "By transition-state theory, at kT/h over the highest in free energy of the top and the two sides, with no tunnelling, diffusion or count of equivalent paths. Where two fragments meet, a constant is per site, and is to be multiplied by both coverages. The adsorbate's atoms vibrate harmonically on a rigid slab, with imaginary modes and those under 50 cm⁻¹ raised to that, which understates the entropy of what is loosely bound.", "°C": [200, 300, 400], "forward": {"rev-vdW-DF2_zero_point_change_to_the_top_eV": 0.0, "rev-vdW-DF2_prefactor_over_the_top_at_300_°C_per_s": "1.8e+12", "log10_rate_constant_per_s": {"rev-vdW-DF2": [6.6, 7.6, 8.3], "r²SCAN+rVV10": [7.0, 7.9, 8.6], "optB88-vdW": [6.3, 7.4, 8.1], "RPBE": [6.5, 7.5, 8.3], "range": [0.7, 0.5, 0.5], "range_without_RPBE": [0.7, 0.5, 0.5]}}, "backward": {"rev-vdW-DF2_zero_point_change_to_the_top_eV": -0.3, "rev-vdW-DF2_prefactor_over_the_top_at_300_°C_per_s": "2.3e+14", "log10_rate_constant_per_s": {"rev-vdW-DF2": [-5.2, -1.7, 0.8], "r²SCAN+rVV10": [-7.4, -3.5, -0.8], "optB88-vdW": [-3.4, -0.2, 2.1], "RPBE": [1.7, 4.0, 5.7], "range": [9.1, 7.5, 6.5], "range_without_RPBE": [4.0, 3.3, 2.9]}}}, "in_rev-vdW-DF2": {"apart": {"Ta(N(CH3)2)5*": "no bond to the slab", "H*": "H to 1 Si and 1 Ta", "Ta(N(CH3)2)4*": "Ta to 2 Si and 1 Ta; N to 1 Si (×2)", "HN(CH3)2*": "N to 1 Si"}, "along_the_path": {"before": {"eV_against_the_top_on_the_structures_mesh": -0.19, "parting_Ta1–N42_Å": 2.09, "forming_N42–H47_Å": 2.73, "bonded": "H to 1 Si"}, "top": {"eV_against_the_top_on_the_structures_mesh": 0.0, "parting_Ta1–N42_Å": 2.17, "forming_N42–H47_Å": 1.62, "bonded": "H to 1 Si"}, "after": {"eV_against_the_top_on_the_structures_mesh": -0.76, "parting_Ta1–N42_Å": 2.34, "forming_N42–H47_Å": 1.04, "bonded": "no bond to the slab"}}, "at_the_top": {"bonds_to_the_slab_Å": {"H47–Si(s)": [1.65]}, "own_bonds_Å": {"Ta1–N6": 2.04, "C2–N6": 1.45, "N6–C7": 1.46, "Ta1–N15": 1.97, "C11–N15": 1.46, "N15–C16": 1.45, "Ta1–N24": 2.06, "C20–N24": 1.45, "N24–C25": 1.46, "Ta1–N33": 2.02, "C29–N33": 1.46, "N33–C34": 1.46, "Ta1–N42": 2.17, "C38–N42": 1.45, "N42–C43": 1.47}, "bader_charge_e": -0.07, "bader_charges_e": {"Ta1": 2.5, "C2": 0.32, "N6": -1.12, "C7": 0.33, "C11": 0.34, "N15": -1.15, "C16": 0.35, "C20": 0.33, "N24": -1.13, "C25": 0.32, "C29": 0.33, "N33": -1.13, "C34": 0.32, "C38": 0.31, "N42": -1.07, "C43": 0.31}, "work_function_eV": {"clean": 4.95, "with_it": 3.75}, "largest_move_of_a_slab_atom_Å": 0.12, "wavenumbers_cm-1": "477i 24 27 39 44 48 56 59 88 93 102 105 119 124 140 149 162 169 174 189 195 199 206 214 223 231 242 243 245 260 265 282 285 296 298 312 319 326 342 350 360 389 398 510 520 527 540 545 809 835 918 926 935 941 946 972 1012 1018 1028 1035 1043 1054 1056 1058 1063 1065 1099 1108 1110 1112 1114 1116 1119 1123 1126 1147 1193 1217 1218 1224 1248 1368 1377 1379 1379 1387 1391 1399 1401 1403 1407 1409 1413 1415 1419 1421 1424 1425 1429 1430 1433 1434 1436 1438 1441 1443 1447 1453 1455 1456 1461 2607 2843 2848 2861 2865 2866 2870 2872 2875 2877 2880 2890 2899 2900 2906 2913 2914 2922 2931 2936 3000 3002 3010 3011 3014 3025 3035 3063 3065 3080", "structure_Å": "Ta1 0.00 0.00 4.15; C2 2.74 0.11 2.67; H3 3.02 0.99 2.05; H4 2.18 -0.58 2.02; H5 3.69 -0.38 2.96; N6 1.96 0.48 3.84; C7 2.72 1.42 4.65; H8 2.14 1.74 5.53; H9 3.66 0.96 4.99; H10 3.00 2.33 4.08; C11 -0.84 1.21 6.74; H12 -1.53 0.70 7.43; H13 -0.27 1.96 7.31; H14 -1.44 1.74 5.98; N15 0.06 0.26 6.10; C16 0.88 -0.47 7.06; H17 1.56 -1.16 6.54; H18 1.49 0.22 7.67; H19 0.25 -1.06 7.75; C20 -2.92 -0.40 2.84; H21 -3.18 -1.41 2.46; H22 -2.52 0.17 1.99; H23 -3.89 0.05 3.14; N24 -1.99 -0.47 3.94; C25 -2.56 -1.33 4.98; H26 -1.89 -1.43 5.84; H27 -3.53 -0.92 5.34; H28 -2.76 -2.35 4.60; C29 1.76 -2.54 3.96; H30 2.27 -2.84 3.02; H31 1.60 -3.46 4.55; H32 2.42 -1.87 4.52; N33 0.47 -1.90 3.68; C34 -0.35 -2.86 2.93; H35 -1.31 -2.42 2.65; H36 -0.54 -3.77 3.53; H37 0.17 -3.18 2.01; C38 -1.81 2.46 3.09; H39 -2.20 2.62 2.04; H40 -2.55 1.89 3.65; H41 -1.71 3.47 3.52; N42 -0.51 1.80 3.05; C43 0.47 2.81 2.65; H44 0.62 3.56 3.44; H45 0.11 3.35 1.75; H46 1.43 2.35 2.40; H47 -0.60 1.15 1.57; Si(s) -0.65 0.85 -0.05"}}, "notes": ["Ta(N(CH3)2)5* is taken as it lands from the gas, with no full bond from its Ta to the slab. A form with one may be much lower, and may be the one in which it lands on another face.", "Whatever has over nine atoms other than H is in a wider cell than the rest. Each energy is taken against its own cell's clean slab."], "run_times": ["a search for a fragment's poses with the learned potential PET-MAD (162 atoms): 2,637 s on 16 vCPUs (Intel Xeon).", "a search for a step's saddles with the learned potential PET-MAD (163 atoms): 3,565 s on 16 vCPUs (Intel Xeon).", "rev-vdW-DF2 search for a saddle and its ends in our DFT code, with the learned potential PET-MAD choosing the steps (163 atoms): 3,471 s on 16 vCPUs (Intel Xeon).", "rev-vdW-DF2 relaxation of a slab in our DFT code (116 atoms): 125 s on 16 vCPUs (AMD EPYC).", "rev-vdW-DF2 single point on a slab in our DFT code, with a search for lower electronic states, 3 runs (116 to 163 atoms): 71 to 527 s each on 16 vCPUs (AMD EPYC).", "r²SCAN+rVV10 single point on a slab in our DFT code, with a search for lower electronic states, 2 runs (116 to 163 atoms): 283 to 294 s each on 16 vCPUs (AMD EPYC).", "optB88-vdW single point on a slab in our DFT code, with a search for lower electronic states, 2 runs (116 to 163 atoms): 76 to 79 s each on 16 vCPUs (AMD EPYC, Intel Xeon).", "RPBE single point on a slab in our DFT code, with a search for lower electronic states, 2 runs (116 to 163 atoms): 64 to 212 s each on 16 vCPUs (AMD EPYC, Intel Xeon).", "searches for saddles and their ends with a learned potential, and not DFT (163 atoms): 11 s on one shared H100.", "rev-vdW-DF2 force constants of an adsorbate by finite differences in our DFT code, 8 runs (163 atoms): 1,492 to 3,329 s each on 16 vCPUs (AMD EPYC)."]}